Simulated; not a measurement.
{"material": "amorphous SiO₂/largely crystalline HfO₂ with an oxide layer of Pb", "family": "dipole layers between amorphous silica and largely crystalline hafnia", "design": {"dopant": "Pb", "codopant": null, "share": 50}, "added_cations_1e14_per_cm2": {"Pb": 7.26}, "method": "Learned potentials made this structure. NEP89 quenched the two films, and PET-MAD relaxed them, and then, with every mass set to 25 u, melted the middle of the stack at 5000 K, held it at 3200 K for 4.5 ps, cooled it to 1400 K in 9 ps and then to 100 K, and relaxed it. r²SCAN at 500 eV (PAW, Γ point, dipole correction) then relaxed it for up to 12 steps, towards 0.12 eV/Å. Atoms tagged 0 stayed where the potentials put them, and those tagged 2 moved as one body. The undoped stacks' and crystalline oxides' values were calculated beforehand in the DFT code, with the same PAW files. A threshold shift is the vacuum step of a blank, which is the same stack with a layer of HfO₂, less this stack's.", "check_against_measurements": "This method missed its check: for six elements, differences between mean shifts were 0.32 V off, where 0.25 was allowed and predicting no change gives 0.44. That supports a large change's direction, and not its size. The other quantities are unchecked. No measured shift was compared for Pb.", "limits": "There is no silicon channel, gate metal or fixed charge, and the layer was put at the interface by hand. The potentials have no explicit long-range electrostatics. PET-MAD's energies favour large dipoles more than r²SCAN's do, so it probably exaggerates differences between layers. The slab's free faces can set its gap. The melt's height is fixed by an assumed volume for each oxide, which the added thickness mostly repeats.", "note": "This is one small glass. Its step scatters from glass to glass by 0.6 to 1.2 V, depending on the layer, so only the mean of many is a prediction. A state's shares are as the DFT code divides it among the atoms, and another division would give other shares.", "zero_of_the_shifts": "The blank only adds HfO₂ to HfO₂, which should shift nothing, yet its vacuum step lies 0.26 ± 0.05 V from that of the stack with no layer, for an unknown cause. So the zero of these shifts is unsure by about that much, and those from the blank were mostly more negative than the measured ones.", "threshold_shift_of_all_cells_V": {"mean": -0.876, "standard_error": 0.071, "cells": 128, "mean_from_the_stack_with_no_layer": -0.611}, "r2SCAN": {"vacuum_step_hafnia_less_silica_eV": -0.571, "slab_gap_eV": 3.442, "highest_filled_state_shares": {"Si": 0.02, "O": 0.73, "Hf": 0.01, "Pb": 0.23}, "lowest_empty_state_shares": {"Si": 0.03, "O": 0.36, "Hf": 0.04, "Pb": 0.57}, "threshold_shift_V": 0.174, "largest_force_left_eV_per_angstrom": 0.095, "dopants": {"Pb": {"effective_coordination_number": 3.28, "oxygen_bond_angstrom": 2.314, "share_of_its_oxygens_on_Si": 0.68, "share_of_its_oxygens_on_Hf": 0.55}}, "Si_O_Si_bridges": 38, "oxygens_on_one_Si": 20, "O_O_bonds": 0}, "structure_from_the_learned_potentials": {"cell_angstrom": [10.5, 10.5, 31.0], "elements": "Si O O Si Si Si Si O O Si Si O Si O O O O O O Si O O Si O O O O Si O Si O Si O O O O O O Si O O O Si O Si O Si Si O Si O Si Si O O Si O O O O O O O Si O Si O O O O O O O O O O Hf O O O O O O Hf Hf O Hf Hf Hf Hf O Hf O O Hf Hf Hf O O O O O O Hf Hf O O O O O O O Hf O O Hf O O O O O Hf O Hf O O O O O O O Hf O Hf O Hf Hf O O O Hf O Hf Hf Pb O Pb Pb Pb O O O Pb Pb O O O Pb Pb O", "tags": "1110011111001010100011011001101010001010101110000111001010011011011101011112112112111111121112112111212211211121221112212111221212211211211122111111111111111111", "positions_angstrom": [[10.118, 1.181, 15.289], [3.486, 4.08, 10.847], [4.089, 8.232, 14.496], [3.596, 3.694, 6.798], [5.059, 10.08, 8.618], [8.378, 2.842, 12.221], [3.183, 7.718, 15.778], [8.717, 1.316, 11.842], [0.351, 1.336, 13.825], [1.195, 9.03, 11.786], [6.963, 6.134, 8.385], [6.933, 4.547, 8.676], [9.108, 10.336, 11.28], [4.485, 0.013, 5.407], [7.2, 3.045, 13.278], [4.47, 0.942, 7.922], [2.296, 10.133, 11.417], [0.477, 1.61, 8.065], [4.698, 9.013, 7.47], [1.615, 8.083, 7.257], [3.975, 6.788, 16.883], [10.165, 5.925, 9.525], [4.222, 6.594, 6.751], [1.298, 2.689, 11.66], [8.139, 3.681, 10.853], [10.227, 4.294, 7.407], [6.672, 10.283, 8.784], [7.502, 6.633, 17.872], [4.578, 0.634, 12.424], [5.058, 1.201, 6.404], [5.582, 1.462, 15.049], [3.952, 9.093, 6.006], [9.886, 10.491, 9.86], [4.401, 7.62, 5.47], [2.312, 8.982, 6.048], [0.42, 6.954, 7.184], [1.027, 7.895, 10.617], [8.428, 6.353, 7.683], [4.221, 3.05, 9.783], [5.656, 6.439, 7.493], [10.299, 9.709, 12.23], [4.059, 3.789, 8.345], [3.721, 0.331, 11.088], [3.457, 1.67, 10.188], [7.238, 3.286, 9.572], [4.502, 2.638, 5.954], [7.608, 0.792, 7.885], [0.862, 3.185, 7.882], [8.03, 2.126, 8.757], [0.208, 6.496, 10.918], [1.631, 8.152, 13.09], [1.849, 3.976, 10.821], [9.959, 5.845, 7.923], [2.048, 3.235, 6.782], [7.834, 9.405, 11.408], [10.395, 0.1, 8.319], [6.871, 6.994, 9.721], [1.39, 3.783, 9.309], [3.802, 5.15, 6.149], [4.448, 9.772, 10.07], [1.539, 8.029, 15.967], [8.996, 0.065, 7.456], [1.692, 3.724, 13.916], [1.624, 4.906, 15.046], [0.916, 9.347, 8.057], [0.635, 2.782, 13.129], [5.78, 2.793, 10.151], [6.787, 7.512, 16.721], [6.688, 1.162, 6.569], [1.323, 5.384, 11.443], [2.917, 7.122, 7.666], [9.591, 6.733, 12.044], [4.0, 7.468, 19.451], [3.417, 0.058, 21.384], [1.484, 7.711, 18.783], [6.81, 0.316, 25.593], [5.429, 3.233, 19.669], [6.374, 6.888, 19.065], [8.74, 6.093, 23.952], [1.652, 3.361, 20.933], [5.991, 10.128, 16.841], [10.004, 4.052, 23.211], [0.125, 5.565, 15.026], [7.36, 1.077, 17.172], [2.867, 8.798, 20.406], [8.881, 10.181, 21.06], [2.55, 1.607, 20.078], [5.399, 6.773, 20.89], [0.24, 2.465, 22.248], [5.338, 5.893, 24.462], [6.594, 8.402, 21.599], [5.657, 2.336, 22.709], [4.094, 2.536, 21.379], [3.65, 9.484, 24.42], [6.816, 10.25, 20.688], [10.369, 6.018, 22.626], [7.676, 7.671, 23.246], [1.079, 8.394, 21.21], [2.717, 6.078, 14.722], [3.613, 2.727, 18.806], [6.722, 4.894, 25.436], [9.991, 5.678, 20.576], [0.442, 7.594, 23.716], [5.57, 9.935, 24.402], [1.449, 9.46, 17.507], [5.401, 9.592, 19.46], [7.484, 2.759, 23.503], [3.75, 7.719, 22.028], [6.06, 2.417, 17.861], [4.311, 5.0, 20.696], [2.062, 2.556, 23.337], [9.218, 7.681, 21.784], [2.814, 0.628, 23.165], [6.136, 7.963, 24.572], [6.252, 6.14, 22.67], [9.702, 0.891, 19.588], [3.488, 9.144, 16.823], [6.455, 0.348, 22.785], [4.696, 4.18, 23.439], [6.344, 1.8, 20.752], [3.584, 6.624, 24.964], [3.031, 4.198, 22.219], [9.687, 3.519, 12.961], [10.172, 7.708, 19.787], [8.619, 9.35, 23.864], [9.963, 0.884, 23.308], [0.978, 1.726, 18.752], [8.975, 2.48, 25.542], [0.703, 0.471, 16.272], [1.911, 5.719, 22.93], [4.53, 1.37, 23.989], [8.879, 4.247, 19.437], [0.023, 4.659, 18.27], [8.252, 1.008, 24.423], [1.995, 4.116, 16.416], [10.248, 9.438, 22.579], [8.376, 4.135, 24.637], [9.401, 2.692, 20.689], [0.845, 0.759, 21.158], [6.979, 4.44, 20.08], [2.534, 7.752, 23.72], [1.529, 9.683, 23.468], [5.238, 8.384, 17.823], [0.527, 3.07, 17.405], [8.524, 4.545, 15.196], [7.875, 5.078, 17.581], [5.933, 9.895, 14.234], [10.301, 7.774, 14.4], [3.493, 6.916, 12.772], [7.824, 0.228, 18.875], [8.632, 0.612, 15.548], [10.344, 9.618, 18.75], [2.707, 5.672, 18.491], [4.139, 1.252, 16.802], [9.023, 2.383, 18.124], [8.868, 7.298, 18.411], [2.618, 10.274, 18.975], [4.992, 2.737, 13.358], [7.357, 7.31, 11.75], [9.993, 2.802, 15.678]]}, "structure_after_r2SCAN": {"cell_angstrom": [10.5, 10.5, 31.0], "elements": "Si O O Si Si Si Si O O Si Si O Si O O O O O O Si O O Si O O O O Si O Si O Si O O O O O O Si O O O Si O Si O Si Si O Si O Si Si O O Si O O O O O O O Si O Si O O O O O O O O O O Hf O O O O O O Hf Hf O Hf Hf Hf Hf O Hf O O Hf Hf Hf O O O O O O Hf Hf O O O O O O O Hf O O Hf O O O O O Hf O Hf O O O O O O O Hf O Hf O Hf Hf O O O Hf O Hf Hf Pb O Pb Pb Pb O O O Pb Pb O O O Pb Pb O", "tags": "1110011111001010100011011001101010001010101110000111001010011011011101011112112112111111121112112111212211211121221112212111221212211211211122111111111111111111", "positions_angstrom": [[10.406, 1.401, 15.525], [3.507, 4.118, 10.828], [4.253, 8.377, 14.591], [3.596, 3.694, 6.798], [5.059, 10.08, 8.618], [8.404, 2.858, 12.277], [3.477, 7.967, 15.98], [8.844, 1.361, 11.874], [0.534, 1.531, 14.016], [1.246, 9.059, 11.841], [6.963, 6.134, 8.385], [6.933, 4.547, 8.676], [9.181, 10.373, 11.319], [4.485, 0.013, 5.407], [7.17, 2.941, 13.275], [4.47, 0.942, 7.922], [2.338, 10.173, 11.476], [0.477, 1.61, 8.065], [4.698, 9.013, 7.47], [1.615, 8.083, 7.257], [4.269, 6.993, 17.046], [10.187, 5.976, 9.519], [4.222, 6.594, 6.751], [1.349, 2.808, 11.767], [8.145, 3.678, 10.886], [10.227, 4.294, 7.407], [6.672, 10.283, 8.784], [7.843, 6.777, 18.224], [4.66, 0.67, 12.353], [5.058, 1.201, 6.404], [5.357, 1.416, 14.955], [3.952, 9.093, 6.006], [9.921, 10.49, 9.871], [4.401, 7.62, 5.47], [2.312, 8.982, 6.048], [0.42, 6.954, 7.184], [1.071, 7.95, 10.659], [8.428, 6.353, 7.683], [4.232, 3.07, 9.785], [5.656, 6.439, 7.493], [10.366, 9.762, 12.288], [4.059, 3.789, 8.345], [3.736, 0.356, 11.067], [3.453, 1.696, 10.187], [7.253, 3.292, 9.591], [4.502, 2.638, 5.954], [7.608, 0.792, 7.885], [0.862, 3.185, 7.882], [8.03, 2.126, 8.757], [0.238, 6.55, 10.916], [1.722, 8.208, 13.157], [1.87, 4.029, 10.818], [9.959, 5.845, 7.923], [2.048, 3.235, 6.782], [7.891, 9.457, 11.452], [10.395, 0.1, 8.319], [6.887, 7.003, 9.718], [1.39, 3.783, 9.309], [3.802, 5.15, 6.149], [4.426, 9.774, 10.055], [1.841, 8.33, 16.168], [8.996, 0.065, 7.456], [1.68, 4.0, 13.984], [1.766, 5.053, 15.235], [0.916, 9.347, 8.057], [0.681, 2.964, 13.232], [5.788, 2.794, 10.146], [7.163, 7.683, 17.062], [6.688, 1.162, 6.569], [1.362, 5.448, 11.411], [2.917, 7.122, 7.666], [9.63, 6.785, 12.04], [4.334, 7.628, 19.701], [3.847, 0.205, 21.689], [1.807, 7.945, 19.03], [7.281, 0.421, 25.92], [5.953, 3.342, 19.944], [6.638, 6.926, 19.331], [9.211, 6.197, 24.28], [2.124, 3.492, 21.267], [6.332, 10.373, 17.228], [10.475, 4.157, 23.539], [0.29, 5.771, 15.381], [7.832, 1.172, 17.566], [3.254, 8.972, 20.676], [9.437, 10.108, 21.285], [3.026, 1.791, 20.369], [5.775, 6.967, 21.214], [0.736, 2.583, 22.599], [5.809, 5.998, 24.79], [7.089, 8.5, 21.916], [6.118, 2.456, 23.036], [4.582, 2.671, 21.702], [4.122, 9.589, 24.748], [7.284, 10.337, 21.016], [10.841, 6.121, 22.945], [8.148, 7.776, 23.574], [1.499, 8.548, 21.51], [2.842, 6.237, 14.916], [4.112, 2.901, 19.138], [7.194, 4.999, 25.764], [10.465, 5.851, 20.886], [0.914, 7.698, 24.044], [6.041, 10.04, 24.73], [1.836, 9.699, 17.768], [5.876, 9.63, 19.817], [7.955, 2.864, 23.83], [4.165, 7.894, 22.313], [6.577, 2.597, 18.115], [4.75, 5.178, 21.035], [2.533, 2.66, 23.665], [9.682, 7.766, 22.163], [3.286, 0.732, 23.493], [6.607, 8.068, 24.9], [6.659, 6.282, 22.975], [10.187, 1.071, 19.927], [3.865, 9.351, 17.002], [6.927, 0.453, 23.113], [5.167, 4.284, 23.767], [6.818, 1.897, 21.065], [4.055, 6.729, 25.292], [3.53, 4.339, 22.516], [9.676, 3.572, 13.062], [10.492, 8.062, 20.141], [9.09, 9.455, 24.191], [10.434, 0.989, 23.635], [1.457, 1.876, 19.042], [9.446, 2.584, 25.87], [1.058, 0.813, 16.541], [2.382, 5.823, 23.258], [5.002, 1.475, 24.316], [9.43, 4.439, 19.8], [0.507, 4.728, 18.553], [8.723, 1.113, 24.751], [2.257, 4.192, 16.516], [10.72, 9.526, 22.959], [8.848, 4.24, 24.965], [9.885, 2.853, 21.023], [1.292, 0.917, 21.438], [7.493, 4.538, 20.338], [3.005, 7.856, 24.048], [2.0, 9.787, 23.796], [5.592, 8.556, 18.081], [0.902, 3.124, 17.622], [8.731, 4.736, 15.581], [8.354, 5.279, 17.851], [5.97, 10.046, 14.013], [10.558, 7.963, 14.663], [3.584, 6.957, 12.948], [8.273, 0.364, 19.269], [8.979, 0.739, 15.863], [10.724, 9.838, 18.948], [3.022, 5.884, 18.712], [4.539, 1.386, 17.006], [9.495, 2.464, 18.435], [9.131, 7.487, 18.891], [3.068, 10.425, 19.239], [4.979, 2.818, 13.328], [7.445, 7.33, 11.75], [10.23, 3.01, 15.927]]}, "run_times": ["melt and quench of 2 cells with the learned potential PET-MAD, 64 runs (160 atoms): 1,930 to 5,071 s each on 4 vCPUs (AMD EPYC, Intel Xeon).", "r²SCAN relaxation, 128 runs (160 atoms): 90 to 915 s each on 16 vCPUs (AMD EPYC, Intel Xeon).", "HSE06 single point, 4 runs (160 atoms): 415 to 471 s each on 16 vCPUs (AMD EPYC)."]}